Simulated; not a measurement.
{"formula": "Pu2O(PO4)2", "space_group": "Cmce", "property": "relaxed structure and formation energy", "method": {"name": "r²SCAN", "program": "dft", "known_error": "On compounds of Pa to Cm in our tests, with or without rVV10, it missed over 50 measured formation enthalpies by 0.07 to 0.08 eV per atom and 147 volumes by 2.2% on average. Its competing phases and elements may have used any of our builds. Put on one zero, their energies agreed within 0.13 meV per atom in nine of ten, but about one magnetic run in fifty ended in another state."}, "notes": ["A learned potential took the relaxation's first steps, and DFT finished it. No distortion of lower symmetry was looked for, except any that an order of spins or orbitals brings, so the crystal may be unstable against one.", "The values with spin–orbit coupling rest on a further run, with no atom moved and the spins started along c. All the others leave it out. With Pa to Cm we haven't tested the coupling's effect on the formation energy against measurement, and it can differ much between functionals and between programs.", "The hull is built from a list of measured and predicted phases of these elements, in the same method. Most of those were relaxed by a learned potential and then loosely by DFT, which in a few left the potential's cell as it was.", "In our tests the cohesive energies of Th to Cm missed by up to 1 eV per atom.", "The density takes Pu's mass number as 244.", "A label such as O1 counts that element's sites, in the structure's order.", "Our list of phases has no other structure of this formula, so none was compared.", "A partly filled 5f shell has several states in r²SCAN, and a calculation can end in one that is up to 0.1 eV per atom above the lowest, with another gap and another ranking of the magnetic orders.", "The moments on plutonium are the spins alone, without the orbital moment, which opposes the spin and is usually as large or larger. The real moments on plutonium, and their order, may be quite different, or they may vanish.", "Plutonium has no stable isotope, so this crystal is radioactive.", "Whether the band gap is direct is left open, since the calculated cell, of 52 atoms, is nearly 2 copies of a smaller one, whose bands it folds together. r²SCAN puts the filled 5f levels of plutonium too high and the empty ones too low, so the real gap may be much wider than r²SCAN's, as it was by 1.5 to 2 eV in our tests of three dioxides.", "r²SCAN can choose the wrong magnetic order, or give one to a crystal that really has none."], "caution": "Some of these results are doubtful; see the notes after them.", "structure": {"cell": {"a": 7.053, "b": 9.052, "c": 12.532}, "sites": [["Pu", "8f", 0, 0.207, 0.0691], ["P", "8f", 0, 0.1071, 0.3585], ["O", "4a", 0, 0, 0], ["O", "8f", 0, 0.0593, 0.6239], ["O", "8f", 0, 0.1411, 0.2401], ["O", "16g", 0.1695, 0.1815, 0.4169]], "relaxed_in": "r²SCAN", "before_relaxation": {"source": "a guess, made by putting other elements into another crystal's structure, and relaxing or resizing it with learned potentials", "space_group": "Cmce", "cell": {"a": 7.019, "b": 8.96, "c": 12.569}, "sites": [["Pu", "8f", 0, 0.2078, 0.0697], ["P", "8f", 0, 0.1093, 0.3576], ["O", "4a", 0, 0, 0], ["O", "8f", 0, 0.0576, 0.6221], ["O", "8f", 0, 0.1396, 0.2393], ["O", "16g", 0.1699, 0.1849, 0.4151]]}}, "values": {"formation_energy_eV_per_atom": -2.955, "energy_above_hull_meV_per_atom": 0, "cohesive_energy_eV_per_atom": 5.94, "band_gap_eV": 1.17, "density_g_per_cm3": 5.76, "volume_Å3_per_atom": 15.39, "magnetic_order": "ferromagnetic", "kind_of_order_is_decided_in_this_method": false, "net_moment_μB_per_formula_unit": 8.0, "formation_energy_with_spin_orbit_eV_per_atom": -2.976, "band_gap_with_spin_orbit_eV": 1.12, "dimensions_of_bonding": 3, "is_polar": false, "nearest_neighbours_Å": {"P–O": 1.52, "Pu–O": 2.06}, "neighbours": {"Pu": "7 O at 2.06 to 2.47 Å [distorted PuO₇ pentagonal bipyramid]", "P": "4 O (2 at 1.52 and 2 at 1.56 Å)", "O1": "2 Pu at 2.06 Å (180° apart)", "O2": "1 P at 1.52 Å and 1 Pu at 2.22 Å", "O3": "1 P at 1.52 Å and 1 Pu at 2.22 Å", "O4": "1 P at 1.56 Å and 2 Pu at 2.35 and 2.47 Å"}, "lowest_mixture_of_other_formulas": [{"formula": "PuO(PO4)", "space_group": "P-1", "share_of_atoms": 0.538, "formation_energy_eV_per_atom": -2.793, "structure_is_by_analogy": true}, {"formula": "PuPO4", "space_group": "P2_1/c", "share_of_atoms": 0.462, "formation_energy_eV_per_atom": -3.099, "structure_is_from": "the Materials Project"}], "energy_above_that_mixture_meV_per_atom": -21}, "notes_on_the_results": {"notes": ["Through its 7 O, Pu shares edges with 2 Pu and 1 P, and corners with 1 Pu and 4 P. Through its 4 O, P shares an edge with 1 Pu, and corners with 4 Pu.", "The formation energy is relative to distorted δ-Pu (not its usual form, antiferromagnetic in r²SCAN, unlike the real metal), black P (measured enthalpies usually start from red P or else from white P, which lies higher) and O₂ molecules.", "The relaxed crystal is itself among the listed phases, one built by analogy with a form of U₂P₂O₉.", "The magnetic order is undecided, since an order that lay near or below parallel spins in rougher runs has no final run on this structure.", "A distortion to a lower symmetry strains the crystal by up to 0.3% and shifts atoms by up to 0.09 Å, which is averaged out in the structure that is given. Before that averaging, half of Pu has 7 O at 2.07 to 2.46 Å and half has 7 O at 2.06 to 2.50 Å."]}, "run_times": {"relaxation_and_ground_state": ["The learned potential PET-OMat, first guess at the structure, which DFT may not use (26 atoms): 8 s on 4 vCPUs (Intel Xeon).", "r²SCAN single point (26 atoms, 32 k-points, spin-polarised): 2.5 min on 4 vCPUs (Intel Xeon).", "r²SCAN single point, 18 runs (spin-polarised): from 47 s (26 atoms, 48 k-points, light settings) to 33 min (52 atoms, 32 k-points, light settings) on 16 vCPUs (Intel Xeon), summing to 87 min.", "r²SCAN single point (52 atoms, 72 k-points, spin-polarised): 12 min on 32 vCPUs (Intel Xeon).", "r²SCAN relaxation, 7 runs (spin-polarised): from 3.0 min (26 atoms, 48 k-points, 7 steps) to 68 min (52 atoms, 16 k-points, 26 steps) on 16 vCPUs (Intel Xeon), summing to 2.9 h.", "r²SCAN relaxation, with its SCF unconverged (52 atoms, 72 k-points, spin-polarised): 50 min on 16 vCPUs (Intel Xeon).", "r²SCAN relaxation, unfinished (52 atoms, 72 k-points, spin-polarised): 5.0 h on 32 vCPUs (Intel Xeon).", "r²SCAN single point with band energies, 3 runs (52 atoms, spin-polarised): from 4.9 min (12 k-points, bands at 22 k-points) to 34 min (72 k-points, bands at 97 k-points) on 16 vCPUs (Intel Xeon), summing to 73 min.", "r²SCAN+SOC single point with band energies (52 atoms, 12 k-points, bands at 22 k-points): 51 min on 16 vCPUs (Intel Xeon).", "Together these used 283 vCPU-hours."]}}